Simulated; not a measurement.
{"formula": "TiCoIrGa", "space_group": "F-43m", "property": "altermagnetism and spin splitting", "method": {"name": "r²SCAN", "program": "dft", "known_error": "Its classing of a given order agreed with a second analysis for all 137 antiferromagnets in our tests, so it is as sure as the calculated order and structure."}, "notes": ["The values leave out spin–orbit coupling.", "The remaining notes are on the crystal's structure and ground state.", "r²SCAN can give a metal moments that are too large, or that the real one lacks, and can choose the wrong order."], "values": {"is_altermagnet": false, "largest_spin_moment_within_a_sphere_μB": 1.47}, "structure": {"cell": {"a": 6.001}, "sites": [["Ti", "4a", 0, 0, 0], ["Co", "4c", 0.25, 0.25, 0.25], ["Ir", "4d", 0.75, 0.75, 0.75], ["Ga", "4b", 0.5, 0.5, 0.5]], "relaxed_in": "r²SCAN", "starting_structure": "a calculated one from the Open Quantum Materials Database"}, "ground_state": {"method": "r²SCAN", "program": "dft", "energy_above_hull_meV_per_atom": 0, "magnetic_order": "antiferromagnetic"}, "notes_on_the_results": {"notes": ["In the calculated order, spins are opposed in 2/3 of the Co–Co pairs at 4.24 Å and in none at 6.00 Å. The real crystal's pattern can be another.", "It isn't an altermagnet, since a translation takes one spin's atoms to the other's, which makes the two spins' bands the same at every k-point. None of the orders that were searched is one."]}}